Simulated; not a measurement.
{"formula": "Sr3WO6", "space_group": "R-3", "property": "point defect", "of": {"defect": "Cl on O's site", "site": ["O", "18f", 0.0259, 0.1764, 0.4071]}, "method": {"name": "HSE06 supercell at one k-point, with the atoms held where r²SCAN left them after a search in PBEsol, and corrected for its size", "program": "VASP 6.6.1, with our DFT code for the band gap and the permittivities, and pydefect 0.10.1 for the correction"}, "notes": ["Only the nearest neighbours are listed, so longer bonds may be left out.", "In such a compound of W, HSE06's gap may be too wide as well as too narrow, and the levels' depths err with it.", "The remaining notes are on the crystal's structure and ground state.", "In a wide-gap oxide of Ti, V, Nb, Ta, Mo or W, the gap in r²SCAN is typically 0 to 15% below the measured edge of absorption, by our tests."], "caution": "Some of these results are doubtful; see the notes after them.", "values": {"host_band_gap_eV": 4.73, "stable_charges": [1, 0], "further_charges_may_be_stable": true, "transition_levels": [{"charges": "+1/0", "above_valence_band_eV": 4.03, "below_conduction_band_eV": 0.71}]}, "structure": {"cell": {"a": 9.828, "c": 11.479}, "sites": [["Sr", "18f", 0.0403, 0.2696, 0.2061], ["W", "3a", 0, 0, 0], ["W", "3b", 0, 0, 0.5], ["O", "18f", 0.0256, 0.1707, 0.9013], ["O", "18f", 0.0259, 0.1764, 0.4071]], "relaxed_in": "r²SCAN", "starting_structure": "a calculated one from the Alexandria database"}, "ground_state": {"method": "r²SCAN", "program": "our DFT code", "energy_above_hull_meV_per_atom": 22, "magnetic_order": "none"}, "notes_on_the_results": {"notes": ["Charges from +1 to −1 were calculated, in a supercell of 60 atoms whose images lie 9.8 Å apart. There, at one mean-value k-point, away from Γ, VASP relaxed ten defect structures with PBEsol, and then, with r²SCAN, the best at each charge that the defect held. A relaxation stops, often at its first step in the second functional, once it is predicted to gain under 4 meV more in the first or 8 meV in the second, and that gain is counted. One that runs out of steps may have up to 50 meV left. The size correction (after Kumagai and Oba) uses a static permittivity of 11.9 to 13.5 by axis. Of two sites it is on the one that is lowest at a charge of +1, by 0.76 eV in PBEsol. Its other charges were started only there, and on another site its levels may differ.", "VASP then ran HSE06 on two of the defect's structures and on the perfect cell, with the atoms held. Those are the states that were stable in r²SCAN or might become so, and the hybrid hasn't tested any other charge. The valence-band top is the perfect cell's highest level, moved by r²SCAN's step from its k-point to the true top, and the gap of 4.7 eV is HSE06's by our DFT code. These values leave out spin–orbit coupling, which narrows the ground state's gap by 0.06 eV.", "As the Fermi level rises through the gap, the defect's charge goes from +1 to 0. (+1/0) lies 4.03 eV above the valence-band top and 0.71 eV below the conduction-band bottom. No negative state was found to be stable in the gap (but no starting structure put a second electron into the first one's distortion).", "Counting from the valence-band top, the study from r²SCAN's energies, in the same gap, has (+1/0) at 3.63 eV. That study's energy at a charge of 0 isn't plain r²SCAN's, whose self-interaction tends to spread a carrier. The trapped electron's energy is taken from its orbital, as calculated in the same structure without that carrier.", "At a charge of +1, it has 1 W at 2.64 Å, 4 Sr at 2.73 to 3.49 Å and 5 O at 2.91 to 3.19 Å, where O had 1 W at 1.94 Å, 3 Sr at 2.46 to 2.59 Å and 4 O at 2.68 to 2.81 Å, and lies 0.6 Å off the site. At a charge of 0, with one unpaired electron and 82% of the atoms' spin on one W, it has 1 W at 2.59 Å, 4 Sr at 2.72 to 3.48 Å and 3 O at 2.90 to 3.08 Å, where O had 1 W at 1.94 Å, 3 Sr at 2.46 to 2.59 Å and 3 O at 2.68 to 2.81 Å, and lies 0.6 Å off the site.", "With self-interaction taken out, the study in r²SCAN traps an electron 1.10 eV from the conduction-band bottom, at a charge of 0. Methods can differ by half an eV or more on such a carrier, even on one structure.", "At a charge of −1 the extra electrons spread widely from each of the search's usual starting structures that settled in PBEsol, whose conduction band lies too low. So three distorted starting structures were relaxed again at a k-point where that band lies 0.14 eV higher. None gave a settled structure with those electrons localised in the gap. A DX centre isn't ruled out.", "The remaining notes are on the crystal's structure and ground state.", "The crystal lies 22 meV per atom above another structure of this formula, one from the Materials Project in space group P1."], "on_the_method": {"known_error": "Twenty donors' levels were 0.13 eV from measured ones on average, but the eight deeper than 0.1 eV were 0.3 off and the worst 1.2."}}, "run_times": {"this_property": ["Our DFT code, r²SCAN single point (20 atoms, 32 k-points): 9 s on 4 vCPUs (Intel Xeon).", "Our DFT code, HSE06 single point with band energies (20 atoms, 3×3×3 k-mesh, bands at 1 k-point): 35 s on 16 vCPUs (AMD EPYC).", "Our DFT code, r²SCAN single point with band energies (20 atoms, 54 k-points, bands at 4 k-points): 16 s on 4 vCPUs (Intel Xeon).", "Our DFT code, r²SCAN DFPT Γ-point phonons, permittivity and Born charges with their ground state (20 atoms, 32 k-points, further k-points of its own for the field's response): 34 s on 16 vCPUs (AMD EPYC).", "pydefect, finite-size charge corrections, 13 runs: 2 to 4 s each on 4 vCPUs, summing to 29 s.", "Its runs, timed or not, include those on the perfect crystal, and the semilocal search for the defect's structures."]}}